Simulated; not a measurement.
{"series": "Films of ZrRh3 (space group Pm-3m) with diffuse faces", "what_changes": "the face and the current's direction", "about": "These values are gathered from the members' own records, and the series may have further members that aren't given here. A pair of members is compared in the methods that have both. The methods disagree on it if two put it in opposite orders, each by more than any stated margin, and it's otherwise too close to tell if one is within that margin. Signs are counted likewise. A percentage is null where the mean size is within the margin. Agreement between methods doesn't show that they're right.", "quantities": [{"quantity": "the resistivity at 10 nm and 295 K, in µΩ cm", "methods_and_checks": ["Plane-wave PAW DFT, on perfect crystals, each at its functional's own 0 K lattice. Each film or square line is a flawless single crystal at 295 K, with the bulk's bands, and with walls that are assumed to scatter every electron diffusely. Grain boundaries, liners, surface states and confinement are left out, so the narrowest widths only show that model's limit. It's solved in the relaxation-time approximation, in which each state takes the transport time of the nearest patch of the Fermi surface in the bulk's full Boltzmann solution for scattering by phonons. A mean is over 192 evenly spread orientations, as for long grains in series. This model passed its lab check on elemental metals' films. With diffuse faces the main method differed from 16 measured rises in resistivity of thin single-crystal films, of 6 elemental metals and nearly all from one laboratory, by 39% on average (12 too low), where our limit for passing is 50%, and gave about half of the one magnet's. It differed from 12 less certain values by a factor of 1.5 on average. An earlier study of this model missed a stricter limit on more films. Lines are unchecked. No compound has a firm check. The indices count a conventional cell whose a, b and c are 3.93, 3.93 and 3.93 Å."], "members": [{"member": "(001), with the current along [100]", "r²SCAN": 14.9, "PBEsol": 14.5, "RPBE": 16.8, "r²SCAN with spin–orbit coupling": 15.2}, {"member": "(001), with the current at right angles to [100]", "r²SCAN": 14.9, "PBEsol": 14.5, "RPBE": 16.8, "r²SCAN with spin–orbit coupling": 15.2}, {"member": "(110), with the current along [001]", "r²SCAN": 14.8, "PBEsol": 14.5, "RPBE": 16.8, "r²SCAN with spin–orbit coupling": 15.1}, {"member": "(110), with the current at right angles to [001]", "r²SCAN": 16.1, "PBEsol": 15.3, "RPBE": 17.8, "r²SCAN with spin–orbit coupling": 16.3}, {"member": "(111), with the current along [10-1]", "r²SCAN": 16.0, "PBEsol": 15.3, "RPBE": 17.8, "r²SCAN with spin–orbit coupling": 16.3}, {"member": "(111), with the current at right angles to [10-1]", "r²SCAN": 16.0, "PBEsol": 15.3, "RPBE": 17.8, "r²SCAN with spin–orbit coupling": 16.3}], "agreement": {"margin": 0.2, "all methods": {"on_each_member's_sign": {"agree": 6, "disagree": 0}, "on_each_pair's_order": {"agree": 9, "disagree": 0, "too_close_to_tell": 6}}, "PBEsol against r²SCAN": {"on_each_member's_sign": {"agree": 6, "disagree": 0}, "on_each_pair's_order": {"agree": 9, "disagree": 0, "too_close_to_tell": 6}, "mean_difference": -0.55, "mean_absolute_difference_as_percent_of_the_mean_size": 3.6, "mean_absolute_difference_in_changes_between_members_as_percent_of_their_mean_size": 33.9}, "RPBE against r²SCAN": {"on_each_member's_sign": {"agree": 6, "disagree": 0}, "on_each_pair's_order": {"agree": 9, "disagree": 0, "too_close_to_tell": 6}, "mean_difference": 1.85, "mean_absolute_difference_as_percent_of_the_mean_size": 12.0, "mean_absolute_difference_in_changes_between_members_as_percent_of_their_mean_size": 17.4}, "r²SCAN with spin–orbit coupling against r²SCAN": {"on_each_member's_sign": {"agree": 6, "disagree": 0}, "on_each_pair's_order": {"agree": 9, "disagree": 0, "too_close_to_tell": 6}, "mean_difference": 0.283, "mean_absolute_difference_as_percent_of_the_mean_size": 1.8, "mean_absolute_difference_in_changes_between_members_as_percent_of_their_mean_size": 4.6}}}]}